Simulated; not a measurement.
{"formula": "GaAl3O6", "space_group": "P-1", "property": "Seebeck coefficient against doping and temperature", "of": {"carriers": "electrons"}, "method": {"name": "Boltzmann equation at a constant relaxation time, on HSE06's bands with spin–orbit coupling, as our own script fitted them to its levels and r²SCAN's", "program": "The DFT code and BoltzTraP2 26.3.1"}, "notes": ["BoltzTraP2 interpolated the bands from 345 k-points that symmetry leaves distinct, and misses further points near the edges by about 1 meV.", "Each mass is that of one parabolic band with as many electrons and the same conductivity or Seebeck coefficient.", "The values without an axis are for grains of all orientations side by side. In so low a symmetry the axes are the conductivity's principal ones, which are found anew at each doping and temperature.", "While one sign of carrier conducts, the coefficient depends on how the relaxation time changes with energy, and not on its length. The second set of values has scattering in proportion to the density of states, which in doped crystals missed measurements by more, nearly always falling short, and sometimes had the wrong sign.", "The highest power factor is sought among the dopings of 10¹⁷ to 10²¹ per cm³ that give the coefficient the carriers' own sign, and leave the Fermi level within 0.5 eV of the gap.", "Doping only moves the Fermi level in the static crystal's bands, which is crude at 10²¹ per cm³. Phonon drag and polarons are left out, and whether the crystal can be so doped or so heated isn't calculated.", "The remaining notes are on the crystal's structure and ground state.", "The gap in r²SCAN is typically 20 to 30% too narrow, by our tests."], "caution": "Some of these results are doubtful; see the notes after them.", "values": {"net_doping_per_cm3": [1e+18, 1e+19, 1e+20, 1e+21], "seebeck_coefficient_microvolt_per_K": {"300 K": [-367, -180, -52, null], "600 K": [-456, -262, -99, null], "900 K": [-510, -314, -137, null]}, "seebeck_coefficient_with_scattering_by_density_of_states_microvolt_per_K": {"300 K": [-319, -139, -32, null], "600 K": [-408, -216, -66, null], "900 K": [-460, -265, -96, null]}, "seebeck_coefficient_by_axis_microvolt_per_K": {"best conducting": {"300 K": [-367, -180, -53, null], "600 K": [-457, -263, -99, null], "900 K": [-510, -314, -137, null]}, "second": {"300 K": [-367, -180, -52, null], "600 K": [-457, -262, -99, null], "900 K": [-510, -314, -137, null]}, "third": {"300 K": [-366, -179, -52, null], "600 K": [-456, -262, -99, null], "900 K": [-510, -314, -136, null]}}, "conductivity_over_relaxation_time_1e18_per_ohm_m_s": {"300 K": [0.074, 0.74, 7.0, null], "600 K": [0.072, 0.72, 6.9, null], "900 K": [0.07, 0.7, 6.7, null]}, "conductivity_over_relaxation_time_by_axis_1e18_per_ohm_m_s": {"best conducting": {"300 K": [0.079, 0.78, 7.4, null], "600 K": [0.077, 0.76, 7.3, null], "900 K": [0.075, 0.74, 7.2, null]}, "second": {"300 K": [0.073, 0.72, 6.8, null], "600 K": [0.071, 0.71, 6.7, null], "900 K": [0.069, 0.69, 6.6, null]}, "third": {"300 K": [0.072, 0.71, 6.7, null], "600 K": [0.07, 0.69, 6.6, null], "900 K": [0.067, 0.67, 6.4, null]}}, "fermi_level_above_the_conduction_band_bottom_eV": {"300 K": [-0.04, 0.03, 0.2, null], "600 K": [-0.14, -0.02, 0.19, null], "900 K": [-0.27, -0.08, 0.17, null]}, "conductivity_mass_in_electron_masses": {"300 K": [0.38, 0.38, 0.4, null], "600 K": [0.39, 0.39, 0.41, null], "900 K": [0.4, 0.4, 0.42, null]}, "seebeck_mass_in_electron_masses": {"300 K": [0.37, 0.37, 0.38, null], "600 K": [0.38, 0.38, 0.38, null], "900 K": [0.38, 0.38, 0.39, null]}, "highest_power_factor_over_relaxation_time_1e10_W_per_m_K2_s": {"300 K": 2.5, "600 K": 7.0, "900 K": 13}, "doping_at_that_power_factor_per_cm3": {"300 K": 2e+19, "600 K": 6e+19, "900 K": 1e+20}, "seebeck_coefficient_at_that_power_factor_microvolt_per_K": {"300 K": -129, "600 K": -131, "900 K": -134}, "gap_of_these_bands_eV": 5.77}, "structure": {"cell": {"a": 5.67, "b": 5.864, "c": 6.13, "alpha": 76.17, "beta": 76.28, "gamma": 89.99}, "sites": [["Ga", "2i", 0.2041, 0.2051, 0.181], ["Al", "2i", 0.2035, 0.7043, 0.1822], ["Al", "2i", 0.3173, 0.0799, 0.6822], ["Al", "2i", 0.3179, 0.579, 0.6813], ["O", "2i", 0.1093, 0.3299, 0.6803], ["O", "2i", 0.1165, 0.8329, 0.6678], ["O", "2i", 0.2577, 0.5078, 0.003], ["O", "2i", 0.2586, 0.9907, 0.0034], ["O", "2i", 0.433, 0.6613, 0.3453], ["O", "2i", 0.4389, 0.1643, 0.3518]], "relaxed_in": "r²SCAN", "starting_structure": "an ordered model of a disordered alloy, made by putting other elements into a structure from the Materials Project or the Crystallography Open Database and relaxing it with the learned potential PET-OMat"}, "ground_state": {"method": "r²SCAN", "program": "dft", "energy_above_hull_meV_per_atom": 12, "magnetic_order": "none"}, "notes_on_the_results": {"notes": ["The bands are r²SCAN's, corrected by a fit to HSE06's own levels at 42 k-points. Near the edges the fit misses a point that is left out of it by about 5 meV, on average.", "The bands have a gap of 5.77 eV, against a gap of 4.65 eV in r²SCAN with spin–orbit coupling.", "Within 0.3 eV of their bottom, the conduction bands have minima at Γ (one valley).", "A null Seebeck coefficient at one doping is where the Fermi level would lie over 0.5 eV beyond the gap, which wasn't calculated."], "on_the_method": {"known_error": "In our only tests with gaps over 1 eV in r²SCAN, on three oxides and TiCoSb, whose gaps reach 2.2 eV, it fell short of all 14 measured coefficients, typically by a third."}}, "run_times": {"this_property": ["r²SCAN+SOC single point with band energies, 6 runs (20 atoms, 48 k-points): from 11 s (bands at 10 k-points) to 29 s (bands at 94 k-points) on 16 vCPUs (AMD EPYC), summing to 2.2 min.", "Gaussian-process model of a hybrid's correction to the bands, 3 runs: 2 s each on 4 vCPUs (AMD EPYC), summing to 6 s.", "HSE06+SOC single point with band energies, 2 runs (20 atoms, 18 k-points, light settings): 84 s (bands at 14 k-points) and 1.7 min (bands at 18 k-points) on 16 vCPUs (AMD EPYC).", "BoltzTraP2, band interpolation and Boltzmann transport (20 atoms, 8 bands, 345 irreducible k-points): 9 s on 4 vCPUs (AMD EPYC).", "BoltzTraP2, band interpolation and search for valleys (20 atoms, 8 bands, 345 irreducible k-points): 5 s on 4 vCPUs (AMD EPYC).", "Together these used 86 vCPU-minutes."]}}